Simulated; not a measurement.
{"formula": "Ba2DyBiO6", "space_group": "Fm-3m", "property": "orbital make-up of the electronic states", "method": {"name": "r²SCAN, with Löwdin's projections of the states", "program": "our DFT code", "known_error": "In our tests on 61 crystals, our DFT code and VASP agreed within 0.05 eV on a centre and 1 point on a share nine times in ten, but another choice of orbitals often changes a share by 10 to 60% of itself, and typically moves a centre by 0.1 eV, or by 0.3 for an early metal's d and 0.7 for a metal's p."}, "notes": ["Our DFT code projects the states on free atoms' orbitals, made orthogonal by Löwdin's method, and our own script averages over energy, so counts and shares are approximate.", "A shell's centre is the mean energy of the middle 80% of its filled states, over all its element's atoms, and its marks are the means around their 10% and 90% points. Its count includes its share of the bonds, so a formally empty shell has one too.", "What a shell has below the lowest energy that is counted, as in the 2s bands of N, O and F, is left out, so its count can be short.", "Energies are from the valence-band top, and states are counted down to −12 eV, or −17 for Ba 5p and Bi 6s. A shell may have gaps between its marks, so its centre is a mean and needn't be a level. Weight in a distant band can pull a mark far out, and the centre too.", "The shares of the highest filled and the lowest empty state are means over any states that are degenerate with them. Those within 0.3 eV can differ, since a flatter band nearby can outweigh that state.", "The rest of the states lies in shells that aren't named, such as most elements' outer s, or in no orbital, as between the atoms. Most metals' empty p shells aren't projected on, so their neighbours' counts and shares take in part of that weight.", "The empty d shell of Ba is projected on for the shares, and not for the counts.", "The d shells of Ba and Dy are wide enough to take in part of the neighbours' states, so their weight in the filled states can be too high.", "These states are calculated without spin–orbit coupling, which would split Ba 5p and Bi 6p.", "The remaining notes are on the crystal's structure and ground state.", "A real form can lie above another if it is made at high pressure or temperature. DFT can also misrank two forms, as r²SCAN puts rutile above anatase, and hcp Co above bcc.", "Dy is calculated as trivalent, with its 4f electrons held in the core, so their moment and levels are left out. Its PAW file is pslibrary's, regenerated with an added f projector that was set by agreement with VASP.", "The gap in r²SCAN is usually too narrow, but the 4f levels that are left out, above all Pr's and Tb's, can really lie inside a wide gap, and make the real one narrower still.", "The ground state's values with spin–orbit coupling are our DFT code's without it, plus the changes that VASP finds in r²SCAN, since our DFT code can't add it with our PAW files that hold 4f electrons in the core."], "values": {"filled_shells": {"Ba 5p": {"electrons_per_atom": 5.9, "centre_eV": -10.8, "lower_mark_eV": -11.0, "upper_mark_eV": -10.6}, "Dy 5d": {"electrons_per_atom": 1.4, "centre_eV": -2.22, "lower_mark_eV": -6.1, "upper_mark_eV": -1.1}, "Bi 6s": {"electrons_per_atom": 0.9, "centre_eV": -8.16, "lower_mark_eV": -8.3, "upper_mark_eV": -8.0}, "Bi 6p": {"electrons_per_atom": 1.1, "centre_eV": -3.59, "lower_mark_eV": -4.0, "upper_mark_eV": -2.8}, "O 2p": {"electrons_per_atom": 5.1, "centre_eV": -1.42, "lower_mark_eV": -3.7, "upper_mark_eV": -0.4}}, "shares_within_0.3_eV_of_the_valence_band_top_percent": {"O 2p": 97, "Ba 5d": 1, "the rest": 2}, "shares_within_0.3_eV_of_the_conduction_band_bottom_percent": {"O 2p": 43, "Bi 6s": 31, "Dy 5d": 10, "the rest": 14}, "shares_of_the_highest_filled_state_percent": {"O 2p": 99, "the rest": 1}, "shares_of_the_lowest_empty_state_percent": {"O 2p": 41, "Bi 6s": 27, "the rest": 32}}, "structure": {"cell": {"a": 8.605}, "sites": [["Ba", "8c", 0.25, 0.25, 0.25], ["Dy", "4a", 0, 0, 0], ["Bi", "4b", 0.5, 0.5, 0.5], ["O", "24e", 0.2571, 0, 0]], "relaxed_in": "r²SCAN", "starting_structure": "a measured one from the Crystallography Open Database"}, "ground_state": {"method": "r²SCAN", "program": "our DFT code", "energy_above_hull_meV_per_atom": 6, "magnetic_order_without_4f_moments": "none"}, "notes_on_the_results": {"notes": ["The highest energy at which Ba 5p holds most of the states is −10.64 eV, and the next band begins 2.10 eV above that.", "The remaining notes are on the crystal's structure and ground state.", "The crystal lies 6 meV per atom above another structure of this formula, one built by analogy with a form of Ba₂TbBiO₆, in space group C2/m."]}, "run_times": {"this_property": ["Our DFT code, r²SCAN single point with density of states, 2 runs (10 atoms, 5×5×5 k-mesh, 11×11×11 k-mesh for the density of states): 6 to 8 s each on 16 vCPUs (AMD EPYC).", "Of these, the runs added for the analysis of the shells (methods run: r²SCAN) used 2.1 vCPU-minutes.", "Of these, the runs added for the analysis of the band edges (methods run: r²SCAN) used 96 vCPU-seconds.", "A calculation may also rest on runs that weren't added for it."]}}